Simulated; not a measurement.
{"formula": "CaAg2(CO3)2", "space_group": "R-3", "property": "relaxed structure and formation energy", "method": {"name": "r²SCAN", "program": "dft", "known_error": "On oxides and halides in our tests, it missed measured formation enthalpies by 0.07 eV per atom and volumes by 1% on average. Its competing phases and elements may have used any of our builds. Put on one zero, their energies agreed within 0.13 meV per atom in nine of ten, but about one magnetic run in fifty ended in another state."}, "notes": ["A learned potential took the relaxation's first steps, and DFT finished it. No distortion of lower symmetry was looked for, except any that an order of spins or orbitals brings, so the crystal may be unstable against one.", "The hull is built from a list of measured and predicted phases of these elements, in the same method. Most of those were relaxed by a learned potential and then loosely by DFT, which in a few left the potential's cell as it was.", "In our tests the cohesive energies of 22 transition metals missed by 0.4 eV per atom on average, and a compound carries its elements' errors in proportion.", "Our list of phases has no other structure of this formula, so none was compared.", "r²SCAN puts Cu's and Ag's filled d levels too high, so such a compound's gap is typically 0.8 to 1.5 eV too narrow, and can close."], "caution": "Some of these results are doubtful; see the notes after them.", "values": {"formation_energy_eV_per_atom": -1.542, "energy_above_hull_meV_per_atom": 27, "cohesive_energy_eV_per_atom": 5.19, "band_gap_eV": 2.0, "gap_is_direct": false, "least_direct_gap_eV": 2.42, "density_g_per_cm3": 4.54, "volume_Å3_per_atom": 12.51, "magnetic_order": "none", "dimensions_of_bonding": 3, "is_polar": false, "nearest_neighbours_Å": {"C–O": 1.29, "Ca–O": 2.32, "Ag–O": 2.39}, "neighbours": {"Ag": "6 O (3 at 2.39 and 3 at 2.77 Å) [3 more O at 3.17 Å]", "Ca": "6 O at 2.32 Å [CaO₆ octahedron, angles 86 to 94°]", "C": "3 O at 1.29 Å", "O": "1 C at 1.29 Å, 1 Ca at 2.32 Å and 2 Ag at 2.39 and 2.77 Å"}, "shortest_distances_of_other_pairs_Å": {"Ag–Ag": 3.2, "Ag–Ca": 3.53}, "lowest_mixture_of_other_formulas": [{"formula": "Ag2CO3", "space_group": "P2_1/m", "share_of_atoms": 0.545, "formation_energy_eV_per_atom": -0.85, "structure_is_from": "the Materials Project"}, {"formula": "CaCO3", "space_group": "R-3c", "share_of_atoms": 0.455, "formation_energy_eV_per_atom": -2.433, "structure_is_from": "the Materials Project"}], "energy_above_that_mixture_meV_per_atom": 27}, "structure": {"cell": {"a": 5.183, "c": 17.741}, "sites": [["Ag", "6c", 0, 0, 0.199], ["Ca", "3a", 0, 0, 0], ["C", "6c", 0, 0, 0.4143], ["O", "18f", 0.0547, 0.271, 0.5855]], "relaxed_in": "r²SCAN", "before_relaxation": {"source": "a calculated one, made by putting other elements into a structure from the Materials Project or the Crystallography Open Database and relaxing it with the learned potential PET-OMat", "space_group": "R-3", "cell": {"a": 5.247, "c": 18.119}, "sites": [["Ag", "6c", 0, 0, 0.2021], ["Ca", "3a", 0, 0, 0], ["C", "6c", 0, 0, 0.4126], ["O", "18f", 0.0505, 0.2691, 0.5872]]}}, "notes_on_the_results": {"notes": ["In a separate calculation of its elastic constants at 0 K, a strain lowered the structure's energy, so it came out mechanically unstable. These values are for it undistorted.", "Through its 6 O, Ag shares a face with 1 Ca, edges with 3 Ag, and corners with 3 Ca and 6 C. Through its 6 O, Ca shares faces with 2 Ag, and corners with 6 Ag and 6 C. Through its 3 O, C shares corners with 6 Ag and 3 Ca.", "The formation energy is relative to fcc Ag, fcc Ca, graphite and O₂ molecules.", "No moments survive from a start with parallel spins.", "The band gap is indirect, from a point near k = (0.41, 0.07, 0.9) to Γ. The least direct gap lies at Γ. Here k is in the reciprocal axes of the conventional cell."]}, "run_times": {"relaxation_and_ground_state": ["r²SCAN single point, 2 runs (11 atoms): 12 s (81 k-points, spin-polarised) and 12 s (245 k-points) on 4 vCPUs (AMD EPYC).", "r²SCAN relaxation (11 atoms, 81 k-points, 7 steps): 12 s on 4 vCPUs (AMD EPYC).", "r²SCAN single point with band energies, 3 runs (11 atoms, 81 k-points): from 8 s (bands at 38 k-points) to 15 s (bands at 45 k-points) on 4 vCPUs (AMD EPYC), summing to 35 s.", "Together these used 4.7 vCPU-minutes."]}}